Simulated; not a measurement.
{"formula": "C6H6OS4", "space_group": "Cc", "property": "orbital make-up of the electronic states", "method": {"name": "r²SCAN+rVV10, with Löwdin's projections of the states", "program": "our DFT code", "known_error": "In our tests on 61 crystals, our DFT code and VASP agreed within 0.05 eV on a centre and 1 point on a share nine times in ten, but another choice of orbitals often changes a share by 10 to 60% of itself, and typically moves a centre by 0.1 eV, or by 0.3 for an early metal's d and 0.7 for a metal's p."}, "notes": ["Our DFT code projects the states on free atoms' orbitals, made orthogonal by Löwdin's method, and our own script averages over energy, so counts and shares are approximate.", "A shell's centre is the mean energy of the middle 80% of its filled states, over all its element's atoms, and its marks are the means around their 10% and 90% points. Its count includes its share of the bonds, so a formally empty shell has one too.", "Energies are from the valence-band top, and states are counted down to −12 eV. A shell may have gaps between its marks, so its centre is a mean and needn't be a level. Weight in a distant band can pull a mark far out, and the centre too.", "The shares of the highest filled and the lowest empty state are means over any states that are degenerate with them. Those within 0.3 eV can differ, since a flatter band nearby can outweigh that state.", "The rest of the states lies in shells that aren't named, such as most elements' outer s, or in no orbital, as between the atoms.", "The remaining notes are on the crystal's structure and ground state.", "In a crystal of molecules, the gap in r²SCAN+rVV10 was typically 35 to 45% narrower than by G₀W₀ in our tests."], "caution": "Some of these results are doubtful; see the notes after them.", "values": {"filled_shells": {"C 2p": {"electrons_per_atom": 2.7, "centre_eV": -5.48, "lower_mark_eV": -9.0, "upper_mark_eV": -2.2}, "H 1s": {"electrons_per_atom": 0.7, "centre_eV": -5.56, "lower_mark_eV": -10.0, "upper_mark_eV": -2.8}, "O 2p": {"electrons_per_atom": 4.5, "centre_eV": -4.49, "lower_mark_eV": -7.5, "upper_mark_eV": -1.4}, "S 3p": {"electrons_per_atom": 3.9, "centre_eV": -3.39, "lower_mark_eV": -7.7, "upper_mark_eV": -0.6}}, "shares_within_0.3_eV_of_the_valence_band_top_percent": {"S 3p": 55, "C 2p": 33, "O 2p": 7, "H 1s": 2, "the rest": 4}, "shares_within_0.3_eV_of_the_conduction_band_bottom_percent": {"C 2p": 55, "S 3p": 19, "O 2p": 6, "H 1s": 2, "the rest": 17}, "shares_of_the_highest_filled_state_percent": {"S 3p": 59, "C 2p": 30, "O 2p": 6, "H 1s": 2, "the rest": 4}, "shares_of_the_lowest_empty_state_percent": {"C 2p": 60, "S 3p": 18, "H 1s": 3, "the rest": 19}}, "structure": {"cell": {"a": 16.194, "b": 4.308, "c": 12.944, "beta": 108.88}, "sites": [["C", "4a", 0, 0.0837, 0], ["C", "4a", 0.1338, 0.2099, 0.6383], ["C", "4a", 0.1568, 0.1637, 0.5476], ["C", "4a", 0.295, 0.1943, 0.8084], ["C", "4a", 0.3366, 0.0897, 0.6368], ["C", "4a", 0.3615, 0.2351, 0.7496], ["H", "4a", 0.2779, 0.0488, 0.3126], ["H", "4a", 0.3143, 0.1494, 0.1369], ["H", "4a", 0.3212, 0.2815, 0.8919], ["H", "4a", 0.3779, 0.4804, 0.7468], ["H", "4a", 0.3919, 0.0889, 0.6061], ["H", "4a", 0.4212, 0.1187, 0.8001], ["O", "4a", 0.4308, 0.2888, 0.4557], ["S", "4a", 0.0326, 0.0634, 0.6354], ["S", "4a", 0.0827, 0.0345, 0.9396], ["S", "4a", 0.1934, 0.4122, 0.7555], ["S", "4a", 0.253, 0.2881, 0.5276]], "relaxed_in": "r²SCAN+rVV10", "starting_structure": "a measured one from the Crystallography Open Database"}, "ground_state": {"method": "r²SCAN+rVV10", "program": "our DFT code", "energy_above_hull_meV_per_atom": 189, "magnetic_order": "none"}, "notes_on_the_results": {"notes": ["What a shell has below the lowest energy that is counted, as in the 2s bands of N, O and F, is left out, so its count can be short. That limit may run through a band here, so the marks and centres of H 1s may depend on it.", "The remaining notes are on the crystal's structure and ground state.", "Its volume ends 6% smaller than in the measured structure from which it began. The calculation leaves out thermal and zero-point expansion."]}, "run_times": {"this_property": ["Our DFT code, r²SCAN+rVV10 single point with density of states (34 atoms, 108 k-points, 980-point k-mesh for the density of states): 5.1 min on 16 vCPUs (Intel Xeon)."]}}